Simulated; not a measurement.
{"formula": "Sc8MnGa2", "space_group": "Immm", "property": "electric field gradients and quadrupole couplings", "method": {"name": "r²SCAN", "program": "dft", "known_error": "In our tests on 74 crystals, none a known magnet or with a U, 83 quadrupole couplings lay typically 10% from the measured ones, but small ones can be far off, and in four salts with nearly degenerate d orbitals Fe's Mössbauer splittings were mostly 1.6 to 3 times too large."}, "notes": ["The gradients are for atoms at rest. Vzz is the tensor's principal value of largest size. A coupling is the size of eQVzz/h, for the isotope's tabulated quadrupole moment Q (Stone, IAEA, INDC(NDS)-0833, 2021). A site's number counts its element's sites in the structure's order.", "The gradients are those of the magnetic state, whose order, uneven filling of the orbitals or slight distortion can give a site a gradient or an asymmetry that the structure's symmetry forbids. Where it makes a site's atoms differ, the largest is given. An NQR line leaves out the hyperfine field of that order, which would split it.", "The remaining notes are on the crystal's structure and ground state.", "r²SCAN can give a metal moments that are too large, or that the real one lacks, and can choose the wrong order."], "caution": "Some of these results are doubtful; see the notes after them.", "structure": {"cell": {"a": 4.616, "b": 7.432, "c": 13.854}, "sites": [["Sc", "4g", 0, 0.297, 0], ["Sc", "4i", 0, 0, 0.1475], ["Sc", "8l", 0, 0.2179, 0.3484], ["Mn", "2b", 0, 0.5, 0.5], ["Ga", "4j", 0.5, 0, 0.3056]], "relaxed_in": "r²SCAN", "starting_structure": "a calculated one from the Alexandria database"}, "values": {"sites": {"Sc1": {"Vzz_1e21_V_per_m2": -1.1, "asymmetry": 0.13, "isotope": "45Sc", "quadrupole_coupling_size_MHz": 5.87, "highest_NQR_line_MHz": 1.26}, "Sc2": {"Vzz_1e21_V_per_m2": 2.12, "asymmetry": 0.02, "isotope": "45Sc", "quadrupole_coupling_size_MHz": 11.3, "highest_NQR_line_MHz": 2.41}, "Sc3": {"Vzz_1e21_V_per_m2": 2.37, "asymmetry": 0.87, "isotope": "45Sc", "quadrupole_coupling_size_MHz": 12.6, "highest_NQR_line_MHz": 2.48}, "Mn": {"Vzz_1e21_V_per_m2": -1.45, "asymmetry": 0.25, "isotope": "55Mn", "quadrupole_coupling_size_MHz": 11.5, "highest_NQR_line_MHz": 3.42}, "Ga": {"Vzz_1e21_V_per_m2": 4.01, "asymmetry": 0.92, "Vzz_axis": "along b", "isotope": "69Ga", "quadrupole_coupling_size_MHz": 16.6, "highest_NQR_line_MHz": 9.37}}}, "ground_state": {"method": "r²SCAN", "program": "dft", "energy_above_hull_meV_per_atom": 62, "magnetic_order": "antiferromagnetic"}, "notes_on_the_results": {"notes": ["By Löwdin's projections, Ga's p orbital along the axis of Vzz holds 0.99 electrons, and the two across it 1.06 each on average. These counts move charge from anions to cations, so they compare only between sites with like neighbours, and to about 0.03 electron. In our tests an imbalance of under 0.2 electron followed the gradient poorly.", "At Sc1, Sc2, Sc3 and Mn, a coarser mesh of k-points may change the gradient by up to a quarter, or by 0.04 × 10²¹ V/m² where it is small.", "Where the asymmetry is near 1, Vzz's sign and axis say little.", "The remaining notes are on the crystal's structure and ground state.", "The crystal's relaxation moved far from the starting structure."]}, "run_times": {"this_property": ["r²SCAN single point with electric field gradients, 2 runs (22 atoms, spin-polarised): 60 s (210 k-points) and 97 s (420 k-points) on 16 vCPUs (AMD EPYC).", "r²SCAN single point (22 atoms, 210 k-points, spin-polarised): 78 s on 16 vCPUs (AMD EPYC).", "Together these used 63 vCPU-minutes."]}}